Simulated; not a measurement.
{"formula": "BaEuH2I2", "space_group": "P4mm", "property": "Bader charges", "method": {"name": "r²SCAN+rVV10, with Bader's analysis of the density", "program": "our DFT code", "known_error": "In our tests on over 100 crystals, our DFT code's and VASP's mean charges of an element differed by 0.01 e in the median, and by about 0.3 e at most, in perchlorates, where our DFT code's match a calculation with all the electrons."}, "notes": ["A Bader charge is not an oxidation state: in a salt it's usually smaller, and in an alloy it also counts how the atoms share the space.", "Our own script averages the atoms' charges, and gives any maximum of the density on a bond between two like atoms of a non-metal or metalloid to those atoms.", "The values leave out spin–orbit coupling.", "The remaining notes are on the crystal's structure and ground state.", "r²SCAN can make the volume of a compound of divalent Eu 5% too small.", "r²SCAN puts europium's filled 4f states too high, so the real gap may be much wider than r²SCAN's.", "With spin–orbit coupling a gap in r²SCAN+rVV10 is usually too narrow, so it needn't be nearer the real one than the gap without.", "r²SCAN+rVV10 can choose the wrong magnetic order, or give one to a crystal that really has none."], "caution": "The crystal's structure or ground state is in some doubt; see the notes after the results.", "values": {"mean_charges_e": {"Ba": 1.43, "Eu": 1.47, "H": -0.71, "I": -0.75}, "mean_basin_volumes_Å3": {"Ba": 26.0, "Eu": 21.8, "H": 11.5, "I": 43.2}}, "structure": {"cell": {"a": 4.499, "c": 7.762}, "sites": [["Ba", "1a", 0, 0, 0], ["Eu", "1b", 0.5, 0.5, 0.3369], ["H", "2c", 0.5, 0, 0.1801], ["I", "1a", 0, 0, 0.5006], ["I", "1b", 0.5, 0.5, 0.8156]], "relaxed_in": "r²SCAN+rVV10", "starting_structure": "a calculated one from the Open Quantum Materials Database"}, "ground_state": {"method": "r²SCAN+rVV10", "program": "our DFT code", "energy_above_hull_meV_per_atom": 29, "magnetic_order": "antiferromagnetic"}, "notes_on_the_results": {"notes": ["The remaining notes are on the crystal's structure and ground state.", "The crystal's strongest bonds, judged by their lengths, formed layers before its relaxation, and now form a three-dimensional network."]}, "run_times": {"this_property": ["Our DFT code, r²SCAN+rVV10 single point with Bader charges (12 atoms, 144 k-points, spin-polarised): 26 s on 16 vCPUs (Intel Xeon)."]}}